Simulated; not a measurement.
{"formula": "CoO(SO4)", "space_group": "C2/c", "property": "dielectric response", "method": {"name": "PBEsol+U (U = 3.32 eV on Co) perturbation theory, at 0 K", "program": "dft", "known_error": "In our tests of PBEsol on magnetic insulators, nearly all with a U, the electronic permittivity was typically 17% above the measured one (17 crystals, whose mean errors ran from 5 to 40%), and the static one typically 15% off, mostly too high, and at worst by about 43% (19, many measured at room temperature)."}, "notes": ["The remaining notes are on the crystal's structure and ground state.", "In our tests on oxides, the gap in r²SCAN with a U missed measured ones by 0.5 eV on average, and was about as often too wide as too narrow.", "r²SCAN+U can choose the wrong magnetic order, or give one to a crystal that really has none."], "caution": "The crystal's structure or ground state is in some doubt; see the notes after the results.", "structure": {"cell": {"a": 6.743, "b": 7.872, "c": 6.551, "beta": 113.26}, "sites": [["Co", "4a", 0, 0, 0], ["S", "4e", 0, 0.3285, 0.25], ["O", "4e", 0, 0.921, 0.25], ["O", "8f", 0.1042, 0.2172, 0.1339], ["O", "8f", 0.1704, 0.432, 0.4088]], "relaxed_in": "r²SCAN+U (U = 2.3 eV on Co)", "starting_structure": "a calculated one from the Alexandria database"}, "values": {"static_permittivity": null, "electronic_permittivity": null, "ionic_permittivity": null, "refractive_index": null, "principal_refractive_indices": null, "birefringence": null, "reflectance_below_the_gap": null, "electronic_polarisability_Å3_per_formula_unit": null, "static_permittivity_tensor": null, "electronic_permittivity_tensor": null, "born_charges_e": null, "infrared_active_frequencies_cm-1": null, "permittivity_that_each_adds": null, "other_optical_frequencies_cm-1": null, "highest_polar_longitudinal_frequency_cm-1": null}, "ground_state": {"method": "r²SCAN+U", "program": "dft", "energy_above_hull_meV_per_atom": 207, "magnetic_order": "antiferromagnetic"}, "notes_on_the_results": {"notes": ["No permittivity is given. In r²SCAN+U the gap is under 0.3 eV, so the crystal was relaxed again in PBEsol+U, with a U of 3.32 eV on Co. These results are for that crystal, and the structure that is given is the one from which it began. The new cell is 0.3% larger. In PBEsol+U the crystal has no gap, so it screens a steady field completely.", "The remaining notes are on the crystal's structure and ground state.", "Against the structure on which the magnetic orders were first compared, the lowest one's relaxation strains the crystal by up to 1.1%."]}, "run_times": {"this_property": ["PBEsol+U single point, 5 runs (28 atoms, 32 k-points, spin-polarised): 22 to 35 s each on 4 vCPUs (Intel Xeon), summing to 2.4 min.", "PBEsol+U single point (28 atoms, 300 k-points, spin-polarised): 32 s on 16 vCPUs (Intel Xeon).", "PBEsol+U search for the lowest filling of the orbitals (28 atoms, 8 k-points, spin-polarised, light settings): 3.0 min on 4 vCPUs (Intel Xeon).", "PBEsol+U relaxation (28 atoms, 120 k-points, spin-polarised, 7 steps): 38 s on 16 vCPUs (Intel Xeon).", "PBEsol+U single point with band energies, 2 runs (28 atoms, 300 k-points, spin-polarised): 29 s (bands at 38 k-points) and 5.0 min (bands at 232 k-points) on 16 vCPUs (Intel Xeon).", "Together these used 2.1 vCPU-hours."]}}